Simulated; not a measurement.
{"formula": "C4H12AgNSe5", "space_group": "Cc", "property": "Bader charges", "method": {"name": "r²SCAN+rVV10, with Bader's analysis of the density", "program": "our DFT code", "known_error": "In our tests on over 100 crystals, our DFT code's and VASP's mean charges of an element differed by 0.01 e in the median, and by about 0.3 e at most, in perchlorates, where our DFT code's match a calculation with all the electrons."}, "notes": ["Sites are numbered by element in the order of the structure's list, and are given only where an element's atoms differ by 0.05 e or more.", "A Bader charge is not an oxidation state: in a salt it's usually smaller, and in an alloy it also counts how the atoms share the space.", "Our own script averages the atoms' charges, and gives any maximum of the density on a bond between two like atoms of a non-metal or metalloid to those atoms.", "The remaining notes are on the crystal's structure and ground state.", "r²SCAN+rVV10 puts Cu's and Ag's filled d levels too high, so such a compound's gap is typically 0.6 to 1.1 eV too narrow, and can close."], "values": {"mean_charges_e": {"Ag": 0.31, "C": 0.22, "N": -1.06, "H": 0.08, "Se": -0.21}, "charges_of_unlike_sites_e": {"Se1": -0.44, "Se2": -0.09, "Se3": -0.04, "Se4": -0.39, "Se5": -0.08}, "mean_basin_volumes_Å3": {"Ag": 22.2, "C": 9.4, "N": 7.3, "H": 6.1, "Se": 32.2}}, "structure": {"cell": {"a": 11.196, "b": 18.442, "c": 7.407, "beta": 125.62}, "sites": [["Ag", "4a", -0.0115, 0.0174, -0.0124], ["C", "4a", 0.0475, 0.3138, 0.0404], ["C", "4a", 0.0638, 0.3145, 0.7261], ["C", "4a", 0.0893, 0.4275, 0.9175], ["C", "4a", 0.2827, 0.3358, 0.1015], ["N", "4a", 0.1208, 0.3481, 0.946], ["H", "4a", 0.07, 0.2558, 0.0564], ["H", "4a", 0.0858, 0.2564, 0.7512], ["H", "4a", 0.0928, 0.338, 0.2025], ["H", "4a", 0.1209, 0.3392, 0.6626], ["H", "4a", 0.1363, 0.4509, 0.0809], ["H", "4a", 0.1411, 0.4509, 0.844], ["H", "4a", 0.3018, 0.2775, 0.112], ["H", "4a", 0.3214, 0.3579, 0.2633], ["H", "4a", 0.3365, 0.3629, 0.0364], ["H", "4a", 0.4299, 0.1758, 0.4271], ["H", "4a", 0.4462, 0.1749, 0.1146], ["H", "4a", 0.4705, 0.0651, 0.3095], ["Se", "4a", 0.1714, 0.1191, 0.0222], ["Se", "4a", 0.2102, 0.1512, 0.541], ["Se", "4a", 0.223, 0.065, 0.789], ["Se", "4a", 0.3416, 0.432, 0.6363], ["Se", "4a", 0.4594, 0.3205, 0.7958]], "relaxed_in": "r²SCAN+rVV10", "starting_structure": "a calculated one from the Materials Project"}, "ground_state": {"method": "r²SCAN+rVV10", "program": "our DFT code", "energy_above_hull_meV_per_atom": 89, "magnetic_order": "none"}, "notes_on_the_results": {"notes": ["The basins leave out 3% of the cell, where the density is under 0.001 electrons per bohr³."]}, "run_times": {"this_property": ["Our DFT code, r²SCAN+rVV10 single point with Bader charges (46 atoms, 60 k-points): 42 s on 16 vCPUs (AMD EPYC)."]}}